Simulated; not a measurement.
{"formula": "ScHf3Ni12", "space_group": "P4/mmm", "property": "Bader charges", "method": {"name": "r²SCAN, with Bader's analysis of the density", "program": "our DFT code", "known_error": "In our tests on over 100 crystals, our DFT code's and VASP's mean charges of an element differed by 0.01 e in the median, and by about 0.3 e at most, in perchlorates, where our DFT code's match a calculation with all the electrons."}, "notes": ["A Bader charge is not an oxidation state: in a salt it's usually smaller, and in an alloy it also counts how the atoms share the space.", "Our own script averages the atoms' charges, and gives any maximum of the density on a bond between two like atoms of a non-metal or metalloid to those atoms.", "Electrons between the atoms, as in an electride, count as an atom's unless the density has a maximum there.", "The values leave out spin–orbit coupling."], "structure": {"cell": {"a": 3.684, "c": 14.763}, "sites": [["Sc", "1a", 0, 0, 0], ["Hf", "1b", 0, 0, 0.5], ["Hf", "2g", 0, 0, 0.2477], ["Ni", "1c", 0.5, 0.5, 0], ["Ni", "1d", 0.5, 0.5, 0.5], ["Ni", "2h", 0.5, 0.5, 0.251], ["Ni", "4i", 0, 0.5, 0.1251], ["Ni", "4i", 0, 0.5, 0.375]], "relaxed_in": "r²SCAN", "starting_structure": "a calculated one from the Alexandria database"}, "values": {"mean_charges_e": {"Sc": 1.51, "Hf": 1.59, "Ni": -0.52}, "mean_basin_volumes_Å3": {"Sc": 9.3, "Hf": 11.9, "Ni": 12.9}}, "ground_state": {"method": "r²SCAN", "program": "our DFT code", "energy_above_hull_meV_per_atom": 16, "magnetic_order": "none"}, "run_times": {"this_property": ["Our DFT code, r²SCAN single point with Bader charges (16 atoms, 1,014 k-points): 22 s on 16 vCPUs (AMD EPYC)."]}}